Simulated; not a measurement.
{"formula": "La2CrPt3As4", "space_group": "P-4m2", "property": "plasma frequency and Fermi velocity", "method": {"name": "r²SCAN", "program": "The DFT code and BoltzTraP2 26.3.1", "known_error": "In our tests on 28 metals, its plasma frequencies missed the measured ones by 13% in the median and were mostly too high, most of all in the magnets Fe and FeSn, at 1.7 and 2.6 times the measured."}, "notes": ["BoltzTraP2 interpolated the bands from 952 irreducible k-points. The sums over the Fermi surface are at 300 K, without spin–orbit coupling. The plasma frequency is Drude's, unscreened. All electrons are taken to have one mean free path λ, which isn't calculated. Correlations that make electrons heavier are left out.", "These are the figures of the magnetic order that is given, and can change much with that order.", "The remaining notes are on the crystal's structure and ground state.", "r²SCAN puts the magnetic metals Cr, Fe and Co too low in energy beside many of their compounds, so one that has been made can seem unstable, most of all where that element is among its competing phases.", "r²SCAN can give a metal moments that are too large, or that the real one lacks, and can choose the wrong order."], "caution": "The crystal's structure or ground state is in some doubt; see the notes after the results.", "structure": {"cell": {"a": 4.458, "c": 10.004}, "sites": [["La", "2g", 0, 0.5, 0.2547], ["Cr", "1a", 0, 0, 0], ["Pt", "1b", 0.5, 0.5, 0], ["Pt", "2g", 0, 0.5, 0.6158], ["As", "1c", 0.5, 0.5, 0.5], ["As", "1d", 0, 0, 0.5], ["As", "2g", 0, 0.5, 0.8676]], "relaxed_in": "r²SCAN", "starting_structure": "a calculated one from the Alexandria database"}, "values": {"plasma_frequency_eV": 2.74, "rms_fermi_velocity_1e5_m_per_s": 4.13, "resistivity_times_mean_free_path_1e-16_ohm_m2": 29.4, "lowest_plasma_frequency_eV": 1.34, "highest_plasma_frequency_eV": 3.22, "resistivity_times_mean_free_path_along_best_axis_1e-16_ohm_m2": 21.5, "resistivity_times_mean_free_path_along_worst_axis_1e-16_ohm_m2": 114}, "ground_state": {"method": "r²SCAN", "program": "dft", "energy_above_hull_meV_per_atom": 103, "magnetic_order": "antiferromagnetic", "kind_of_order_is_decided_in_this_method": false}, "notes_on_the_results": {"notes": ["The plasma frequency is 3.22 eV in the ab plane and 1.34 along c, with a root mean square of 2.74. On their own k-mesh, these sums have 0.33 states per eV and atom at the Fermi level.", "The resistivity times λ is 21.5 × 10⁻¹⁶ Ω m² in the ab plane and 114 along c, with a harmonic mean of 29.4.", "The remaining notes are on the crystal's structure and ground state.", "The magnetic order is undecided, since the lowest states are too close to rank with confidence."]}, "run_times": {"this_property": ["r²SCAN single point with band energies, 11 runs (20 atoms, 256 k-points, spin-polarised): from 1.7 min (bands at 70 k-points) to 12 min (bands at 317 k-points) on 16 vCPUs, summing to 60 min.", "BoltzTraP2, band interpolation and Boltzmann transport, 5 runs (20 atoms, 20 bands): from 4 s (40 irreducible k-points) to 12 s (952 irreducible k-points) on 4 vCPUs (AMD EPYC), summing to 33 s.", "Together these used 16 vCPU-hours."]}}